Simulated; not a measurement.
{"formula": "SrPd2SnSb", "space_group": "P4/nmm", "property": "Bader charges", "method": {"name": "r²SCAN, with Bader's analysis of the density", "program": "our DFT code", "known_error": "In our tests on over 100 crystals, our DFT code's and VASP's mean charges of an element differed by 0.01 e in the median, and by about 0.3 e at most, in perchlorates, where our DFT code's match a calculation with all the electrons."}, "notes": ["Sites are numbered by element in the order of the structure's list, and are given only where an element's atoms differ by 0.05 e or more.", "A Bader charge is not an oxidation state: in a salt it's usually smaller, and in an alloy it also counts how the atoms share the space.", "Our own script averages the atoms' charges, and gives any maximum of the density on a bond between two like atoms of a non-metal or metalloid to those atoms.", "Electrons between the atoms, as in an electride, count as an atom's unless the density has a maximum there.", "The values leave out spin–orbit coupling."], "structure": {"origin_choice": 2, "cell": {"a": 4.594, "c": 10.96}, "sites": [["Sr", "2c", 0.25, 0.25, 0.2413], ["Pd", "2a", 0.75, 0.25, 0], ["Pd", "2c", 0.25, 0.25, 0.6309], ["Sn", "2b", 0.75, 0.25, 0.5], ["Sb", "2c", 0.25, 0.25, 0.8722]], "relaxed_in": "r²SCAN", "starting_structure": "a calculated one from the Open Quantum Materials Database"}, "values": {"mean_charges_e": {"Sr": 1.43, "Pd": -0.75, "Sn": 0.2, "Sb": -0.12}, "charges_of_unlike_sites_e": {"Pd1": -0.55, "Pd2": -0.95}, "mean_basin_volumes_Å3": {"Sr": 19.4, "Pd": 23.0, "Sn": 24.0, "Sb": 26.3}}, "ground_state": {"method": "r²SCAN", "program": "our DFT code", "energy_above_hull_meV_per_atom": 0, "magnetic_order": "none"}, "run_times": {"this_property": ["Our DFT code, r²SCAN single point with Bader charges (10 atoms, 384 k-points): 30 s on 4 vCPUs (AMD EPYC)."]}}